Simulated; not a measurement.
{"formula": "Ca3Ni3Al", "space_group": "Cmcm", "property": "relaxed structure and formation energy", "method": {"name": "r²SCAN", "program": "dft", "known_error": "On alloys and other crystals with few anions or none in our tests, it missed measured formation enthalpies by 0.05 eV per atom and volumes by 1.5% on average. Its competing phases and elements may have used any of our builds. Put on one zero, their energies agreed within 0.13 meV per atom in nine of ten, but about one magnetic run in fifty ended in another state."}, "notes": ["A learned potential took the relaxation's first steps, and DFT finished it. No distortion of lower symmetry was looked for, except any that an order of spins or orbitals brings, so the crystal may be unstable against one.", "The hull is built from a list of measured and predicted phases of these elements, in the same method. Most of those were relaxed by a learned potential and then loosely by DFT, which in a few left the potential's cell as it was.", "In our tests the cohesive energies of 22 transition metals missed by 0.4 eV per atom on average, and a compound carries its elements' errors in proportion.", "The states at the Fermi level are averaged over about 0.1 eV.", "A label such as Ca1 counts that element's sites, in the structure's order.", "The formation energy is relative to fcc Ca, ferromagnetic fcc Ni and fcc Al.", "Our list of phases has no other structure of this formula, so none was compared."], "values": {"formation_energy_eV_per_atom": -0.225, "energy_above_hull_meV_per_atom": 41, "cohesive_energy_eV_per_atom": 3.63, "band_gap_eV": 0.0, "states_at_fermi_level_per_eV_per_atom": 0.51, "unenhanced_sommerfeld_coefficient_mJ_per_K2_per_mol_of_atoms": 1.19, "density_g_per_cm3": 3.82, "volume_Å3_per_atom": 20.07, "magnetic_order": "none", "dimensions_of_bonding": 3, "is_polar": false, "nearest_neighbours_Å": {"Ni–Ni": 2.41, "Ni–Al": 2.43, "Ca–Ni": 2.78}, "neighbours": {"Ca1": "7 Ni (2 at 2.78, 4 at 3.05 and 1 at 3.39 Å), 2 Al at 3.26 Å and 6 Ca (2 at 3.55 and 4 at 3.57 Å)", "Ca2": "6 Ni at 2.98 to 3.05 Å, 3 Al (1 at 3.25 and 2 at 3.41 Å) and 6 Ca at 3.50 to 3.73 Å", "Ni1": "2 Ni at 2.41 Å (125° apart) and 7 Ca (2 at 2.78, 4 at 2.98 and 1 at 3.39 Å)", "Ni2": "2 Ni at 2.41 and 2.65 Å, 2 Al at 2.43 Å and 6 Ca (1 at 3.01, 2 at 3.04 and 3 at 3.05 Å)", "Al": "4 Ni at 2.43 Å and 8 Ca (2 at 3.25, 2 at 3.26 and 4 at 3.41 Å) [icosahedron]"}, "lowest_mixture_of_other_formulas": [{"formula": "Ca3Ni2", "space_group": "C2/m", "share_of_atoms": 0.714, "formation_energy_eV_per_atom": -0.102, "structure_is_from": "our own calculations"}, {"formula": "NiAl", "space_group": "Pm-3m", "share_of_atoms": 0.286, "formation_energy_eV_per_atom": -0.676, "structure_is_from": "the Materials Project"}], "energy_above_that_mixture_meV_per_atom": 41}, "structure": {"cell": {"a": 4.081, "b": 10.561, "c": 13.036}, "sites": [["Ca", "4c", 0, 0.0077, 0.25], ["Ca", "8f", 0, 0.2778, 0.6068], ["Ni", "4c", 0, 0.3285, 0.25], ["Ni", "8f", 0, 0.4343, 0.0864], ["Al", "4a", 0, 0, 0]], "relaxed_in": "r²SCAN", "before_relaxation": {"source": "a calculated one from the Alexandria database", "space_group": "Cmcm", "cell": {"a": 4.058, "b": 10.66, "c": 13.229}, "sites": [["Ca", "4c", 0, 0.0046, 0.25], ["Ca", "8f", 0, 0.2802, 0.6068], ["Ni", "4c", 0, 0.3216, 0.25], ["Ni", "8f", 0, 0.4312, 0.0867], ["Al", "4a", 0, 0, 0]]}}, "notes_on_the_results": {"notes": ["The relaxed crystal is itself among the listed phases, one from Alexandria.", "No lower state came from starting with parallel or opposed spins."]}, "run_times": {"relaxation_and_ground_state": ["The learned potential PET-OMat, first guess at the structure, which DFT may not use (14 atoms): 11 s on 4 vCPUs (AMD EPYC).", "r²SCAN single point, 5 runs (14 atoms): from 10 s (180 k-points, light settings) to 46 s (180 k-points, spin-polarised, light settings) on 4 vCPUs, summing to 3.0 min.", "r²SCAN single point, 5 runs: from 11 s (14 atoms, 180 k-points, spin-polarised, light settings) to 32 s (28 atoms, 90 k-points, spin-polarised, light settings) on 16 vCPUs (AMD EPYC), summing to 1.7 min.", "r²SCAN single point (28 atoms, 90 k-points, spin-polarised, light settings): 4 s on one H100 GPU.", "r²SCAN relaxation, 2 runs (14 atoms): 36 s (180 k-points, 5 steps) and 67 s (324 k-points, 4 steps) on 4 vCPUs (Intel Xeon).", "r²SCAN single point with band energies (14 atoms, 160 k-points, bands at 147 k-points): 28 s on 16 vCPUs (Intel Xeon).", "Together these used 55 vCPU-minutes and 4 s of an H100."]}}